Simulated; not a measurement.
{"formula": "Zr6Ni16Si7", "space_group": "Fm-3m", "property": "relaxed structure and formation energy", "method": {"name": "r²SCAN", "program": "dft", "known_error": "On alloys and other crystals with few anions or none in our tests, it missed measured formation enthalpies by 0.05 eV per atom and volumes by 1.5% on average. Its competing phases and elements may have used one too. Put on one zero, their energies agreed within 0.13 meV per atom in nine of ten, but about one magnetic run in fifty ended in another state."}, "notes": ["A learned potential took the relaxation's first steps, and DFT finished it. No distortion of lower symmetry was looked for, except any that an order of spins or orbitals brings, so the crystal may be unstable against one.", "The hull is built from a list of measured and predicted phases of these elements, in the same method. Most of those were relaxed by a learned potential and then loosely by DFT, which in a few left the potential's cell as it was.", "In our tests the cohesive energies of 22 transition metals missed by 0.4 eV per atom on average, and a compound carries its elements' errors in proportion.", "The states at the Fermi level are averaged over about 0.1 eV.", "A label such as Ni1 counts that element's sites, in the structure's order.", "The formation energy is relative to ω-Zr (lower in r²SCAN than its usual form), ferromagnetic fcc Ni and diamond Si.", "Our list of phases has no other structure of this formula, so none was compared."], "structure": {"cell": {"a": 11.389}, "sites": [["Zr", "24e", 0.2921, 0, 0], ["Ni", "32f", 0.1184, 0.1184, 0.1184], ["Ni", "32f", 0.3305, 0.3305, 0.3305], ["Si", "4a", 0, 0, 0], ["Si", "24d", 0, 0.25, 0.25]], "relaxed_in": "r²SCAN", "before_relaxation": {"source": "a calculated one from the Materials Project", "space_group": "Fm-3m", "cell": {"a": 11.386}, "sites": [["Zr", "24e", 0.2921, 0, 0], ["Ni", "32f", 0.1185, 0.1185, 0.1185], ["Ni", "32f", 0.3306, 0.3306, 0.3306], ["Si", "4a", 0, 0, 0], ["Si", "24d", 0, 0.25, 0.25]]}}, "values": {"formation_energy_eV_per_atom": -0.787, "energy_above_hull_meV_per_atom": 0, "cohesive_energy_eV_per_atom": 5.66, "band_gap_eV": 0.0, "states_at_fermi_level_per_eV_per_atom": 0.56, "unenhanced_sommerfeld_coefficient_mJ_per_K2_per_mol_of_atoms": 1.33, "density_g_per_cm3": 7.57, "volume_Å3_per_atom": 12.74, "magnetic_order": "none", "dimensions_of_bonding": 3, "is_polar": false, "nearest_neighbours_Å": {"Ni–Si": 2.33, "Zr–Ni": 2.75}, "neighbours": {"Zr": "8 Ni (4 at 2.75 and 4 at 2.76 Å), 4 Si at 2.89 Å and 4 Zr at 3.35 Å [1 more Si at 3.33 Å]", "Ni1": "4 Si (1 at 2.34 and 3 at 2.51 Å), 6 Ni (3 at 2.55 and 3 at 2.70 Å) and 3 Zr at 2.75 Å", "Ni2": "3 Si at 2.33 Å, 6 Ni (3 at 2.55 and 3 at 2.59 Å) and 3 Zr at 2.76 Å [icosahedron]", "Si1": "8 Ni at 2.34 Å [cube]", "Si2": "8 Ni (4 at 2.33 and 4 at 2.51 Å) and 4 Zr at 2.89 Å [icosahedron]"}, "lowest_mixture_of_other_formulas": [{"formula": "Zr3Ni6Si2", "space_group": "Im-3m", "share_of_atoms": 0.455, "formation_energy_eV_per_atom": -0.698, "structure_is_from": "Alexandria"}, {"formula": "ZrNi3Si2", "space_group": "C2/m", "share_of_atoms": 0.414, "formation_energy_eV_per_atom": -0.768, "structure_is_from": "Alexandria"}, {"formula": "Zr2Ni14Si3", "space_group": "R-3m", "share_of_atoms": 0.131, "formation_energy_eV_per_atom": -0.475, "structure_is_by_analogy": true}], "energy_above_that_mixture_meV_per_atom": -89}, "notes_on_the_results": {"notes": ["The relaxed crystal is itself among the listed phases, one from the Materials Project, and the Materials Project or the COD lists a sample in its space group.", "No lower state came from starting with parallel spins."]}, "run_times": {"relaxation_and_ground_state": ["The learned potential PET-OMat, first guess at the structure, which DFT may not use (29 atoms): 9 s on 4 vCPUs (AMD EPYC).", "r²SCAN single point, 3 runs (29 atoms): from 20 s (5×5×5 k-mesh, light settings) to 38 s (6×6×6 k-mesh) on 4 vCPUs (AMD EPYC), summing to 82 s.", "r²SCAN single point, 2 runs (29 atoms, 5×5×5 k-mesh, spin-polarised, light settings): 11 to 14 s each on 16 vCPUs (AMD EPYC).", "r²SCAN relaxation (29 atoms, 5×5×5 k-mesh, 5 steps): 14 s on 16 vCPUs (AMD EPYC).", "r²SCAN single point with band energies (29 atoms, 5×5×5 k-mesh, bands at 29 k-points): 15 s on 16 vCPUs (AMD EPYC).", "Together these used 20 vCPU-minutes."]}}